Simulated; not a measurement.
{"formula": "Nb2Fe3Sn", "space_group": "P6_3/mmc", "property": "optical response and colour of a metal", "method": {"name": "r²SCAN", "program": "dft", "known_error": "In our tests on 21 metals, its reflectance near 633 nm missed the measured one by 4 percentage points in the median, but by 19 to 28 in copper, TiN and AuAl₂, and in an earlier test by 38 in VN."}, "notes": ["The spectrum is that of independent particles, without local fields or spin–orbit coupling. The free electrons' damping isn't calculated, but taken as 0.1 eV. The transitions between bands are smeared by 0.1 eV, and their lifetimes, which would smooth peaks and dips, are left out.", "A reflectance is a flat surface's at normal incidence, and the colour is that of its mirror reflection in daylight. They and ε are means over polarisations. The film is free-standing and has that mean ε, and the sunlight is AM1.5G. The sphere is far smaller than the wavelength, and a value for a range is a mean over photon energy. The dip is the lowest clear local minimum from 390 to 750 nm, and its place is only rough.", "These are the figures of the magnetic order that is given, and can change much with that order. The plasma energy and colour can be far off if the moments are false.", "The lowest plasmon is taken as the first energy at which ε₁ rises through zero with an ε₂ under 2, or under 5 if that zero is sharp. The strongest peak of energy loss can lie far higher. Over 8 eV ε₁ often grazes zero, so the plasmon can be many eV wide, and another zero could have counted. Its energy hasn't been tested against measurement.", "The remaining notes are on the crystal's structure and ground state.", "r²SCAN puts the magnetic metals Cr, Fe and Co too low in energy beside many of their compounds, so one that has been made can seem unstable, most of all where that element is among its competing phases.", "r²SCAN can give a metal moments that are too large, or that the real one lacks, and can choose the wrong order."], "structure": {"cell": {"a": 4.978, "c": 8.506}, "sites": [["Nb", "4f", "1/3", "2/3", 0.0657], ["Fe", "6h", 0.8243, 0.6486, 0.25], ["Sn", "2a", 0, 0, 0]], "relaxed_in": "r²SCAN", "starting_structure": "a calculated one from the Alexandria database"}, "values": {"unscreened_plasma_energy_of_free_electrons_eV": 1.84, "polarisation_of_plasmon_and_onset": "none, as they are those of the mean ε", "lowest_plasmon_eV": 18.72, "interband_onset_eV": null, "reflectance_percent": {"450 nm": 51, "550 nm": 55, "633 nm": 54, "650 nm": 54}, "permittivity_at_633_nm": {"ε1": 3.3, "ε2": 23}, "dip_in_reflectance": {"wavelength_nm": 420, "reflectance_percent": 49}, "interband_ε2": {"0.5 eV": 102, "0.75 eV": 61, "1 eV": 41, "1.25 eV": 33, "1.5 eV": 29, "2 eV": 23, "3 eV": 16, "5 eV": 7.8}, "colour_CIELAB": {"L*": 79, "a*": -1, "b*": 3, "C*": 4}, "sunlight_absorbed_by_an_opaque_piece_percent": 41, "daylight_through_a_10_nm_film_percent": 20, "width_of_hyperbolic_range_eV": 0.0, "absorption_of_a_small_sphere_in_water_um2_per_um3": {"400 to 700 nm": 13, "700 to 1350 nm": 4.6}, "mean_interband_ε2_from_800_to_2500_nm": 49}, "ground_state": {"method": "r²SCAN", "program": "dft", "energy_above_hull_meV_per_atom": 58, "magnetic_order": "antiferromagnetic"}, "notes_on_the_results": {"notes": ["The free electrons' plasma energy is 1.84 eV (1.9 across c and 1.8 along c). The mean ε₁ first rises through zero at 1.17 eV, but with an ε₂ of 34 that is too damped to count as a plasmon. The lowest zero that is sharp, or has little loss, is the plasmon at 18.72 eV.", "The mean ε₂ of the transitions between bands is already over 1 at 0.3 eV, the lowest energy that is looked at, so no onset is given. A clear window, in which it stays under 1 just above the plasmon, is looked for only where the plasmon lies under 5 eV.", "At 633 nm, by axis, ε is 5.7 + 23i across c and −1.4 + 22i along c. Depending on the polarisation, it reflects 53% across c and 56% along c, a contrast of 3 points.", "The absorption of a small sphere of it in water has no strong, clear peak between 0.5 and 5 eV, but rises to 67 μm² per μm³ by 5 eV. The sphere's plasmon needs ε₁ near −3.5 and a small ε₂.", "From 0.78 eV to 1.67 eV, ε₁ is negative for one polarisation and positive for another, and that is the widest of several such stretches. But to count as hyperbolic it has to be larger in size than ε₂ in both, and no such range is 0.05 eV wide. Within that stretch it comes nearest at 1.08 eV, where ε is −7.3 + 40i across c and 5.8 + 31i along c."]}, "run_times": {"this_property": ["r²SCAN single point with independent-particle optics (12 atoms, 600 k-points, 196 bands, k·p interpolation between the k-points, spin-polarised): 87 s on 16 vCPUs (AMD EPYC)."]}}